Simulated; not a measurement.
{"formula": "Sc2ZrMoO8", "space_group": "Cmmm", "property": "elastic stiffness", "method": {"name": "r²SCAN, from the stresses under strains of about 1% with the atoms relaxed, at 0 K", "program": "dft", "known_error": "In our tests of r²SCAN on semiconductors and insulators without moments, the bulk modulus was typically 6% from the measured one (167 crystals), and the shear modulus 4%, mostly too high (57)."}, "notes": ["The constants are the independent ones, in Voigt's notation, with x along a and y in the plane of a and b.", "The first three moduli are a polycrystal's, as Hill's means of Reuss's and Voigt's bounds, and they give the sound speeds and the Debye temperature. The hydrostatic bulk modulus is a single crystal's, in the limit of zero pressure. The minimum conductivity is Cahill's estimate of what vibrations alone would carry in the same solid fully disordered, at high temperature, and isn't the crystal's.", "An elastically stable crystal can still have unstable vibrations.", "The remaining notes are on the crystal's structure and ground state.", "The gap in r²SCAN is typically 20 to 30% too narrow, by our tests."], "caution": "Some of these results are doubtful; see the notes after them.", "values": {"bulk_modulus_GPa": 195, "shear_modulus_GPa": 91.6, "young_modulus_GPa": 238, "poisson_ratio": 0.3, "elastically_stable": true, "elastic_constants_GPa": {"C11": 458, "C12": 31.9, "C13": 138, "C22": 318, "C23": 123, "C33": 444, "C44": 76.3, "C55": 113, "C66": 34.2}, "density_g_per_cm3": 4.67, "hydrostatic_bulk_modulus_GPa": 189, "bulk_modulus_bounds_GPa": [189, 200], "shear_modulus_bounds_GPa": [76.8, 106], "universal_anisotropy_index": 2.0, "bulk_over_shear_modulus": 2.12, "young_moduli_along_x_y_z_GPa": [415, 284, 362], "linear_compressibilities_along_x_y_z_per_TPa": [1.7, 2.59, 1.01], "longitudinal_sound_speed_km_per_s": 8.24, "transverse_sound_speed_km_per_s": 4.43, "mean_sound_speed_km_per_s": 4.95, "debye_temperature_K": 643, "minimum_lattice_thermal_conductivity_W_per_m_K": 1.8}, "structure": {"cell": {"a": 6.69, "b": 6.839, "c": 6.299}, "sites": [["Sc", "4k", 0, 0, 0.2482], ["Zr", "2b", 0.5, 0, 0], ["Mo", "2c", 0.5, 0, 0.5], ["O", "4g", 0.196, 0, 0], ["O", "4h", 0.2151, 0, 0.5], ["O", "8n", 0, 0.3121, 0.2718]], "relaxed_in": "r²SCAN", "starting_structure": "a calculated one from the Alexandria database"}, "ground_state": {"method": "r²SCAN", "program": "dft", "energy_above_hull_meV_per_atom": 76, "magnetic_order": "none"}, "notes_on_the_results": {"notes": ["The crystal is so anisotropic that its polycrystal's shear modulus, and what follows from that, is only a rough guide."]}, "run_times": {"this_property": ["r²SCAN relaxation in a fixed cell for the elastic constants, 7 runs (12 atoms, 144 k-points): from 7 s (1 step) to 13 s (5 steps) on 16 vCPUs, summing to 72 s."]}}